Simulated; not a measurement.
{"formula": "Cu3VSeS3", "space_group": "R3m", "property": "band gap under pressure", "method": {"name": "r²SCAN, from cells of slightly less and more volume with the shape and atoms relaxed, at 0 K", "program": "dft", "known_error": "In our tests of r²SCAN on nine mostly stiff crystals without moments, the gap's dE/d ln V was on average 1.0 eV from the measured one and its dE/dP 7 meV per GPa, though a soft crystal's error per GPa can be many times that."}, "notes": ["The remaining notes are on the crystal's structure and ground state.", "r²SCAN puts Cu's and Ag's filled d levels too high, so such a compound's gap is typically 0.6 to 1.1 eV too narrow, and can close."], "caution": "Some of these results are doubtful; see the notes after them.", "structure": {"cell": {"a": 7.747, "c": 9.223}, "sites": [["Cu", "9b", 0.1639, 0.8361, 0], ["V", "3a", 0, 0, 0.169], ["Se", "3a", 0, 0, 0.4227], ["S", "9b", 0.1788, 0.8212, 0.7544]], "relaxed_in": "r²SCAN", "starting_structure": "a guess, made by putting other elements into another crystal's structure, and relaxing or resizing it with learned potentials"}, "values": {"gap_slope_with_pressure_meV_per_GPa": 9.8, "gap_slope_with_log_volume_eV": -0.44, "least_direct_gap_slope_with_log_volume_eV": -1.09, "hydrostatic_bulk_modulus_GPa": 45.2}, "ground_state": {"method": "r²SCAN", "program": "dft", "energy_above_hull_meV_per_atom": 0, "band_gap_eV": 1.11, "magnetic_order": "none"}, "notes_on_the_results": {"notes": ["With 2% less and more volume (steps of 0.02 in ln V), and the shape and atoms relaxed, the pressure changes by +0.94 and −0.86 GPa, which is a bulk modulus of 45.2 GPa. Each 1% of volume changes a by 0.34% and c by 0.32%.", "The r²SCAN gap changes by +8 meV when squeezed and by −9 meV when stretched, so dE/d ln V is −0.44 eV and dE/dP is 9.8 meV per GPa.", "The least direct gap changes by +20 meV when squeezed and by −23 meV when stretched, so its dE/d ln V is −1.09 eV and its dE/dP is 24.1 meV per GPa.", "A slope of under 1 eV in the volume is within the method's error, so even its sign is unsure."]}, "run_times": {"this_property": ["r²SCAN relaxation in a fixed cell, 5 runs (8 atoms, 256 k-points): from 31 s (1 step) to 62 s (5 steps) on 4 vCPUs (AMD EPYC), summing to 3.8 min.", "r²SCAN single point with band energies, 3 runs (8 atoms, 54 k-points): from 14 s (bands at 24 k-points) to 15 s (bands at 30 k-points) on 4 vCPUs (AMD EPYC), summing to 44 s.", "Together these used 18 vCPU-minutes."]}}